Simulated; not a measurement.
{"formula": "ZnSiSb2", "space_group": "I-42d", "property": "Seebeck coefficient against doping and temperature", "of": {"carriers": "electrons"}, "method": {"name": "Boltzmann equation at a constant relaxation time, on r²SCAN's bands with spin–orbit coupling and without rVV10", "program": "The DFT code and BoltzTraP2 26.3.1", "known_error": "In our tests on 18 doped crystals with gaps under 1 eV in r²SCAN, it missed 76 measured coefficients by 24 μV/K in the median, and nine in ten by under 100."}, "notes": ["BoltzTraP2 interpolated the bands from 426 k-points that symmetry leaves distinct, and misses further points near the edges by about 2 meV.", "Each mass is that of one parabolic band with as many electrons and the same conductivity or Seebeck coefficient. Those are of the electrons alone, and count the undoped crystal's own among them.", "The values without an axis are for grains of all orientations side by side.", "While one sign of carrier conducts, the coefficient depends on how the relaxation time changes with energy, and not on its length. The second set of values has scattering in proportion to the density of states, which in doped crystals missed measurements by more, nearly always falling short, and sometimes had the wrong sign.", "The highest power factor is sought among the dopings of 10¹⁷ to 10²¹ per cm³ that give the coefficient the carriers' own sign, and leave the Fermi level within 0.5 eV of the gap.", "Doping only moves the Fermi level in the static crystal's bands, which is crude at 10²¹ per cm³. Phonon drag and polarons are left out, and whether the crystal can be so doped or so heated isn't calculated.", "The remaining notes are on the crystal's structure and ground state.", "Without spin–orbit coupling, a narrow gap in r²SCAN+rVV10 of a compound of Sb, Te, Hg or Tl can be too wide as well as too narrow.", "With spin–orbit coupling a gap in r²SCAN+rVV10 is usually too narrow, so it needn't be nearer the real one than the gap without."], "caution": "Some of these results are doubtful; see the notes after them.", "values": {"net_doping_per_cm3": [1e+18, 1e+19, 1e+20, 1e+21], "seebeck_coefficient_microvolt_per_K": {"300 K": [-478, -292, -145, -48], "600 K": [-610, -417, -232, -91], "900 K": [-315, -471, -290, -125]}, "seebeck_coefficient_with_scattering_by_density_of_states_microvolt_per_K": {"300 K": [-343, -162, -65, -17], "600 K": [-478, -297, -136, -38], "900 K": [77, -338, -194, -60]}, "seebeck_coefficient_by_axis_microvolt_per_K": {"a": {"300 K": [-472, -288, -142, -50], "600 K": [-608, -416, -233, -94], "900 K": [-311, -473, -293, -128]}, "c": {"300 K": [-487, -302, -149, -44], "600 K": [-612, -418, -232, -85], "900 K": [-322, -468, -286, -119]}}, "conductivity_over_relaxation_time_1e18_per_ohm_m_s": {"300 K": [0.11, 1.1, 10, 83], "600 K": [0.1, 0.99, 9.5, 79], "900 K": [0.19, 0.9, 8.6, 73]}, "conductivity_over_relaxation_time_by_axis_1e18_per_ohm_m_s": {"a": {"300 K": [0.11, 1.1, 9.9, 80], "600 K": [0.096, 0.95, 9.1, 77], "900 K": [0.19, 0.86, 8.3, 72]}, "c": {"300 K": [0.12, 1.2, 11, 88], "600 K": [0.11, 1.1, 10, 83], "900 K": [0.2, 0.96, 9.2, 76]}}, "undoped_seebeck_coefficient_microvolt_per_K": {"600 K": -96, "900 K": -83}, "undoped_seebeck_coefficient_with_scattering_by_density_of_states_microvolt_per_K": {"600 K": 337, "900 K": 241}, "undoped_seebeck_coefficient_by_axis_microvolt_per_K": {"a": {"600 K": -87, "900 K": -77}, "c": {"600 K": -112, "900 K": -94}}, "undoped_conductivity_over_relaxation_time_1e18_per_ohm_m_s": {"600 K": 0.0091, "900 K": 0.17}, "undoped_conductivity_over_relaxation_time_by_axis_1e18_per_ohm_m_s": {"a": {"600 K": 0.0088, "900 K": 0.16}, "c": {"600 K": 0.0096, "900 K": 0.18}}, "undoped_carriers_of_each_sign_per_cm3": {"600 K": 4.7e+16, "900 K": 9.9e+17}, "fermi_level_above_the_conduction_band_bottom_eV": {"300 K": [-0.06, 0.0, 0.09, 0.27], "600 K": [-0.21, -0.09, 0.05, 0.26], "900 K": [-0.35, -0.2, -0.02, 0.23]}, "conductivity_mass_in_electron_masses": {"300 K": [0.25, 0.25, 0.27, 0.34], "600 K": [0.28, 0.28, 0.3, 0.36], "900 K": [0.32, 0.32, 0.33, 0.38]}, "seebeck_mass_in_electron_masses": {"300 K": [0.88, 0.96, 1.2, 1.6], "600 K": [1.3, 1.3, 1.4, 1.6], "900 K": [1.4, 1.4, 1.5, 1.6]}, "highest_power_factor_over_relaxation_time_1e10_W_per_m_K2_s": {"300 K": 23, "600 K": 69, "900 K": 120}, "doping_at_that_power_factor_per_cm3": {"300 K": 2e+20, "600 K": 5e+20, "900 K": 7e+20}, "seebeck_coefficient_at_that_power_factor_microvolt_per_K": {"300 K": -111, "600 K": -124, "900 K": -144}, "gap_of_these_bands_eV": 0.66}, "structure": {"cell": {"a": 6.038, "c": 11.898}, "sites": [["Zn", "4a", 0, 0, 0], ["Si", "4b", 0, 0, 0.5], ["Sb", "8d", 0.2541, 0.25, 0.125]], "relaxed_in": "r²SCAN+rVV10", "starting_structure": "a calculated one from the Alexandria database"}, "ground_state": {"method": "r²SCAN+rVV10", "program": "dft", "energy_above_hull_meV_per_atom": 40, "magnetic_order": "none"}, "notes_on_the_results": {"notes": ["The undoped crystal's own electrons and holes change the coefficient by 10 μV/K or more up to 10¹⁹ per cm³ at 900 K, and the second set's often at heavier doping and lower temperature too. Those values hang on the gap, and on giving electrons and holes the same relaxation time. r²SCAN usually makes a gap too narrow. HSE06 gives these bands a gap of 1.02 eV.", "The bands have a gap of 0.66 eV, against a gap of 0.85 eV without spin–orbit coupling.", "Within 0.3 eV of their bottom, the conduction bands have minima at the zone-boundary point k = (0.5, 0.5, 0) (2 valleys), at a point near k = (0.08, 0, 1) (4 valleys, in one spin–orbit branch, 0.07 eV higher), at the zone-boundary point k = (0, 0, 1) (one valley, shared by 3 bands of one spin, 0.08 eV higher), at a point near k = (0, 0, 0.33) (2 valleys, 0.20 eV higher) and further off at other points. Here k is in the reciprocal axes of the conventional cell. Valleys with a barrier of under 15 meV between them count as one. Where the coupling parts the spins, a valley that is named for a point may lie beside it.", "The undoped values hang on the gap, and the coefficient above all on the assumption that electrons and holes have the same relaxation time. At 600 and 900 K the two sets disagree even in its sign, so the bands alone don't settle it. At 600 K they hold only for a perfect crystal, since a real one's defects can outnumber so few carriers. At 300 K the gap is too wide for the sums to give them."]}, "run_times": {"this_property": ["r²SCAN single point, 2 runs (8 atoms): 7 s (75 k-points) and 12 s (200 k-points) on 4 vCPUs (AMD EPYC).", "r²SCAN single point with band energies, 2 runs (8 atoms, 5×5×5 k-mesh): 12 s (bands at 24 k-points) and 17 s (bands at 70 k-points) on 4 vCPUs (AMD EPYC).", "r²SCAN+SOC single point with band energies, 4 runs (8 atoms, 5×5×5 k-mesh): from 13 s (bands at 27 k-points) to 42 s (bands at 184 k-points) on 16 vCPUs (AMD EPYC), summing to 1.9 min.", "BoltzTraP2, band interpolation and Boltzmann transport (8 atoms, 18 bands, 426 irreducible k-points): 14 s on 4 vCPUs (AMD EPYC).", "BoltzTraP2, band interpolation and search for valleys (8 atoms, 18 bands, 426 irreducible k-points): 14 s on 4 vCPUs (AMD EPYC).", "Together these used 35 vCPU-minutes."]}}